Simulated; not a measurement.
{"step": "Rh(cod)(Cp)* → Rh(cyclo[CCHCHCHCH])(cod)* + H*", "covered_by": "H*, 8 in the cell, or 5.1 a nm²", "abbreviations": {"cod": "1,5-cyclooctadiene, C8H12", "Cp": "cyclopentadienyl, C5H5"}, "face": "Rh(111)", "about": "Part of a network of reactions for the thermal atomic layer deposition of Rh on itself. The slab was cut from the crystal at rev-vdW-DF2's lattice (a = 3.811 Å), and is 6.6 Å thick, with its lowest 50% of atoms held. In rev-vdW-DF2's tests of this slab with Cl, CO and an adatom, a finer k-mesh than the energies' moved an energy of adsorption by up to 0.01 eV (0.6%), a wider cell (where the site was the same) by 0.04 eV (2.1%), and more held layers by 0.06 eV (3.0%), where the percentages are of those energies' mean size. The clean slab has no moment in rev-vdW-DF2, but r²SCAN+rVV10 has a magnetic state that is 3 meV an atom lower, which isn't used.", "method": "Plane-wave PAW DFT in our DFT code. rev-vdW-DF2 made the structures and vibrations, from starts that learned potentials proposed, and r²SCAN+rVV10, optB88-vdW and RPBE are single points on those structures. optB88-vdW is close kin to rev-vdW-DF2, so their agreement shows little. RPBE has no dispersion, so it binds large fragments too weakly, to the slab and to each other. A star marks what is adsorbed. Energies are electronic, with no zero-point energy unless they say so. PET-MAD ran with D3 dispersion. The slab is Rh100, with its lowest 50 atoms held, in a cell of 1.57 nm² by 27.5 Å, with a dipole correction. Its k-mesh is 2×2 shifted for structures and 3×3 for energies, which are extrapolated from a Gaussian smearing of 0.2 eV. Each energy had a search for lower electronic states. rev-vdW-DF2's also tested for a magnet, and the other methods have spin only where it found one. In a bond or a structure the slab's atoms are marked (s) and the layer's (l), and z is from the slab's highest atom under the layer alone. Atoms count as bonded within 1.22 times the sum of their covalent radii plus 0.1 Å, and hollows of different stacking aren't told apart. Wavenumbers are with the slab held still, so by the reduced mass the stretch of a bond to one of its atoms is too low, by up to about half where that atom is much the lighter. The layer is held still too, so the stretch of a heavy atom's bond to one of its light atoms can be several times too low. The layer's copies are spectators, and whatever the equation names is added to them. Every structure has that same count, which stay whole on the slab but are arranged anew, and its energy is taken against the layer alone, as its own search arranged it, which needn't be the lowest way. What is added can squeeze the spectators into the rest of a small cell, which can cost more than on a wide face at this coverage. Only a metal atom that is added, bare or in a complex, may bond to spectators, and not if one of its ligands is their like. Any other bond to one counts as another species, and so as another step. Whether such a layer would form, or last at a process's temperature, isn't tested here. Each reactant and product is at its lowest found, in a cell of its own with the whole layer. But Rh(cod)(Cp)* was sought by landing the free molecule, so a lower form may lie behind a barrier. A path may pass through such a form, and the values still count from the given one.", "the_layer_alone_in_rev-vdW-DF2": {"copies_by_their_bonds": {"H to 3 Rh": 8}}, "search": "The learned potential PET-MAD began 18 scans and 40 guesses with the bonds half made, tried tops in 64 further arrangements of the spectators, and refined the lowest. DFT tried 3 of its lowest paths, and a lower one may exist. Moves between sites, of the spectators too, are taken to be faster than the step.", "known_errors": ["Against 15 barriers of small molecules on Ru, Rh, Ir and NiAl, derived from measurements (three are those of functionals that match molecular beams, one of them RPBE), the mean absolute error was 0.41 eV (46% of the mean size) in rev-vdW-DF2, 0.50 (55%) in r²SCAN+rVV10, 0.35 (39%) in optB88-vdW and 0.16 (18%) in RPBE. On average rev-vdW-DF2 put the 7 from the gas 0.56 eV (77%) too low, the 5 splittings on the surface 0.29 eV (31%) too low and the 3 recombinations 0.28 eV (22%) too high. In rev-vdW-DF2, 29 differences between them of over 0.2 eV (0.87 on average) were 58% off, and 86% had the right sign. So rev-vdW-DF2 missed our pass mark (0.2 eV and 25%, with differences under 50% off and 85% right in sign). RPBE met it. Trends between faces are barely tested. No measured case had a halogen, a precursor or a large ligand, or was on Mo or a silicide.", "In all 26 whole reactions that were checked against tabulated enthalpies (of metal halides, carbonyls and RuO₄), all four methods put the way from the gaseous precursor to the film too far uphill, by a mean 1.6 to 1.9 eV a molecule (47% to 57% of the mean size). Their spread doesn't show this error, and how it's shared among the steps is unknown.", "That check is of clean faces. Among spectators only two values were checked, water's binding among O on Ru and CO's barrier to burning among O on Rh (with 0.44 of a layer, against the measured 0.5), and the mean absolute error was 0.18 eV (20% of the mean size) in rev-vdW-DF2, 0.33 (37%) in r²SCAN+rVV10, 0.18 (21%) in optB88-vdW and 0.27 (30%) in RPBE. These are too few for a pass.", "A lower arrangement may exist. A fragment that is no step's reactant has seldom had such a start.", "Of 161 random states and tops on covered faces, a search twice as long from another seed found one lower by over 0.1 eV for 29 (18%), by 1.12 eV at most, and only a higher one for 25. It found one for 1 of the 2 that had none.", "In 14 random cases with no spin in the narrower cells, VASP's r²SCAN+rVV10 gave the saddles' heights over their two ends within 0.008 eV of this program's on average (1.0% of their mean size), and 0.04 eV at worst."], "outcome": "The top is a saddle that was converged on DFT's forces, with a negative curvature along its mode. DFT relaxations from its two sides gave the structures before and after it. Those could stop at 0.05 eV/Å, so either may be a shelf and no true minimum.", "top_above_the_reactants_eV": {"covered": {"rev-vdW-DF2": 0.48, "r²SCAN+rVV10": 0.55, "optB88-vdW": 0.37, "RPBE": 0.61, "range": "0.24 eV, 48% of their mean size (0.18 eV without RPBE)"}, "clean": {"rev-vdW-DF2": 0.51, "r²SCAN+rVV10": 0.53, "optB88-vdW": 0.46, "RPBE": 0.65}}, "top_above_the_free_molecule_eV": {"covered": {"rev-vdW-DF2": -1.0, "r²SCAN+rVV10": -1.35, "optB88-vdW": -1.06, "RPBE": 0.9, "range": "2.25 eV, 209% of their mean size (0.35 eV without RPBE)", "signs": "differ, but only by RPBE's"}, "clean": {"rev-vdW-DF2": -1.04, "r²SCAN+rVV10": -1.4, "optB88-vdW": -1.05, "RPBE": 0.83}}, "rise_of_the_top_from_the_clean_face_eV": {"rev-vdW-DF2": 0.04, "r²SCAN+rVV10": 0.06, "optB88-vdW": -0.02, "RPBE": 0.07, "range": "0.09 eV, of values near zero (0.08 eV without RPBE)", "signs": "too near zero to tell"}, "rates": {"about": "By transition-state theory, at kT/h over the highest in free energy of the top and the two sides, with no tunnelling, diffusion or count of equivalent paths. Where two fragments meet, a constant is per site, and is to be multiplied by both coverages. The adsorbate's atoms vibrate harmonically on a rigid slab, with imaginary modes and those under 50 cm⁻¹ raised to that, which understates the entropy of what is loosely bound. They leave out the layer's own vibrations and the entropy of its arrangements. The products apart have no energy here, so no rise to them is counted.", "°C": [200, 300, 400], "forward": {"rev-vdW-DF2_zero_point_change_to_the_top_eV": -0.18, "rev-vdW-DF2_prefactor_over_the_top_at_300_°C_per_s": "7.1e+12", "log10_rate_constant_per_s": {"rev-vdW-DF2": [9.6, 10.2, 10.7], "r²SCAN+rVV10": [8.8, 9.5, 10.1], "optB88-vdW": [10.7, 11.1, 11.4], "RPBE": [8.2, 9.1, 9.7], "range": [2.5, 2.0, 1.7], "range_without_RPBE": [1.9, 1.6, 1.3]}}, "from_the_gas": {"about": "Of an ideal gas that is trapped at every collision, and then either leaves or takes this step, on 15 sites a nm². It assumes a free way to where the path begins, which may be a ready hole in the layer, so the real chance may be orders of magnitude lower.", "collisions_per_site_and_s_at_10_Pa": [4900.0, 4400.0, 4100.0], "log10_chance_per_collision_if_the_way_in_is_free": {"rev-vdW-DF2": [0.0, 0.0, 0.0], "r²SCAN+rVV10": [0.0, 0.0, 0.0], "optB88-vdW": [0.0, 0.0, 0.0], "RPBE": [-13.1, -11.6, -10.5], "range": [13.1, 11.6, 10.5], "range_without_RPBE": [0.0, 0.0, 0.0]}}}, "in_rev-vdW-DF2": {"apart": {"Rh(cod)(Cp)*": "C to 1 Rh (×5)", "H*": "H to 3 Rh"}, "along_the_path": {"before": {"eV_against_the_top_on_the_structures_mesh": -0.15, "parting_C30–H31_Å": 1.18, "bonded": "C to 1 Rh; H to 1 Rh"}, "top": {"eV_against_the_top_on_the_structures_mesh": 0.0, "parting_C30–H31_Å": 1.53, "bonded": "C to 1 Rh; H to 2 Rh"}, "after": {"eV_against_the_top_on_the_structures_mesh": -0.73, "parting_C30–H31_Å": 2.96, "bonded": "C to 2 Rh; H to 3 Rh"}}, "at_the_top": {"bonds_to_the_slab_Å": {"C30–Rh(s)": [2.03], "H31–Rh(s)": [1.8, 1.97]}, "own_bonds_Å": {"Rh1–C2": 2.17, "Rh1–C4": 2.15, "C2–C4": 1.41, "C4–C6": 1.51, "C6–C9": 1.54, "Rh1–C12": 2.15, "C9–C12": 1.52, "Rh1–C14": 2.15, "C12–C14": 1.42, "C14–C16": 1.51, "C2–C19": 1.52, "C16–C19": 1.53, "Rh1–C22": 2.21, "Rh1–C24": 2.28, "C22–C24": 1.43, "Rh1–C26": 2.28, "C24–C26": 1.42, "Rh1–C28": 2.24, "C26–C28": 1.43, "Rh1–C30": 2.33, "C22–C30": 1.45, "C28–C30": 1.45}, "bader_charge_e": 0.17, "bader_charges_e": {"Rh1": 0.5, "C2": -0.1, "C4": -0.07, "C6": 0.06, "C9": 0.05, "C12": -0.08, "C14": -0.08, "C16": 0.04, "C19": 0.04, "C22": -0.11, "C24": -0.07, "C26": -0.07, "C28": -0.1, "C30": -0.18}, "work_function_eV": {"the_layer_alone": 5.48, "with_it": 4.15}, "wavenumbers_cm-1": "713i 31 35 49 67 73 91 127 173 189 192 198 240 258 293 322 328 361 364 374 440 469 473 493 556 564 573 670 685 768 776 780 801 813 815 818 826 847 852 858 875 884 918 953 959 964 980 997 1009 1010 1042 1051 1075 1107 1126 1153 1155 1168 1191 1207 1225 1260 1265 1284 1294 1311 1318 1341 1350 1356 1365 1399 1414 1422 1443 1453 1460 2675 2816 2895 2904 2947 2953 2957 2969 2988 3015 3022 3036 3090 3101 3131 3147", "to_the_nearest_spectators_Å": ["H3–H(l) 2.62", "H15–H(l) 2.67", "H17–H(l) 3.34"], "structure_Å": "Rh1 0.00 0.00 3.70; C2 -1.97 -0.87 3.46; H3 -1.91 -1.59 2.62; C4 -1.40 -1.29 4.68; H5 -0.97 -2.30 4.70; C6 -1.76 -0.74 6.04; H7 -0.99 -1.07 6.75; H8 -2.71 -1.18 6.40; C9 -1.83 0.80 6.06; H10 -2.84 1.14 5.81; H11 -1.62 1.17 7.07; C12 -0.83 1.42 5.09; H13 0.01 1.94 5.55; C14 -1.18 1.80 3.77; H15 -0.60 2.61 3.30; C16 -2.55 1.59 3.18; H17 -2.48 1.81 2.09; H18 -3.27 2.34 3.57; C19 -3.08 0.16 3.35; H20 -3.70 -0.09 2.46; H21 -3.76 0.08 4.21; C22 1.47 -1.48 2.95; H23 1.17 -2.48 2.61; C24 1.88 -1.15 4.28; H25 1.93 -1.83 5.12; C26 2.19 0.24 4.30; H27 2.51 0.81 5.17; C28 1.98 0.76 2.99; H29 2.13 1.80 2.68; C30 1.65 -0.33 2.09; H31 0.38 -0.02 1.30; Rh(s) 1.65 -0.30 0.06; Rh(s) -1.07 -0.28 0.00; H(l) -1.07 -3.40 0.94; H(l) 0.27 3.60 0.98; H(l) -5.07 3.57 0.95"}}, "notes": ["In RPBE the reactant lies above the free molecule at this structure, so barriers and rates from that state mean little there."], "doubts": ["The barrier to getting through the layer from the gas has no estimate here, and may be what limits this step."], "run_times": ["a search for a fragment's layers with the learned potential PET-MAD (137 atoms): 1,607 s on 16 vCPUs (AMD EPYC).", "anneals by molecular dynamics, and relaxations with a learned potential, and not DFT (108 atoms): 67 s on one shared H100.", "relaxations with a learned potential, and not DFT (108 atoms): 1 s on one shared H100.", "rev-vdW-DF2 relaxation of a slab in our DFT code, 4 runs (108 atoms): 54 to 100 s each on 16 vCPUs (AMD EPYC, Intel Xeon).", "rev-vdW-DF2 single point on a slab in our DFT code, with a search for lower electronic states, 4 runs (108 to 139 atoms): 49 to 1,594 s each on 16 vCPUs (AMD EPYC, Intel Xeon).", "a search for a fragment's poses with the learned potential PET-MAD (131 atoms): 1,422 s on 16 vCPUs (AMD EPYC).", "a search for a step's saddles with the learned potential PET-MAD, 2 runs (131 to 139 atoms): 1,817 to 2,359 s each on 16 vCPUs (AMD EPYC, Intel Xeon).", "a search for a fragment's poses among spectators with the learned potential PET-MAD (139 atoms): 540 s on 16 vCPUs (Intel Xeon).", "rev-vdW-DF2 search for a saddle and its ends in our DFT code, with the learned potential PET-MAD choosing the steps (139 atoms): 1,890 s on 16 vCPUs (AMD EPYC).", "r²SCAN+rVV10 single point on a slab in our DFT code, with a search for lower electronic states, 2 runs (108 to 139 atoms): 271 to 582 s each on 16 vCPUs (AMD EPYC).", "optB88-vdW single point on a slab in our DFT code, with a search for lower electronic states, 2 runs (108 to 139 atoms): 90 to 307 s each on 16 vCPUs (AMD EPYC, Intel Xeon).", "RPBE single point on a slab in our DFT code, with a search for lower electronic states, 2 runs (108 to 139 atoms): 100 to 119 s each on 16 vCPUs (AMD EPYC).", "rev-vdW-DF2 force constants of an adsorbate by finite differences in our DFT code, 6 runs (139 atoms): 1,116 to 3,362 s each on 16 vCPUs (AMD EPYC, Intel Xeon)."]}